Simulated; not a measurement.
{"material": "amorphous SiO₂/largely crystalline HfO₂ with an oxide layer of 50% Po and 50% Zr", "family": "dipole layers between amorphous silica and largely crystalline hafnia", "design": {"dopant": "Zr", "codopant": "Po", "share": 50}, "added_cations_1e14_per_cm2": {"Po": 3.63, "Zr": 3.63}, "method": "Learned potentials made this structure. NEP89 quenched the two films, and PET-MAD relaxed them, and then, with every mass set to 25 u, melted the middle of the stack at 5000 K, held it at 3200 K for 4.5 ps, cooled it to 1400 K in 9 ps and then to 100 K, and relaxed it. r²SCAN at 500 eV (PAW, Γ point, dipole correction) then relaxed it for up to 12 steps, towards 0.12 eV/Å. Atoms tagged 0 stayed where the potentials put them, and those tagged 2 moved as one body. The undoped stacks' and crystalline oxides' values were calculated beforehand in the DFT code, with the same PAW files. A threshold shift is the vacuum step of a blank, which is the same stack with a layer of HfO₂, less this stack's.", "check_against_measurements": "This method missed its check: for six elements, differences between mean shifts were 0.32 V off, where 0.25 was allowed and predicting no change gives 0.44. That supports a large change's direction, and not its size. The other quantities are unchecked. No measured shift was compared for Po. No measured shift was compared for Zr.", "limits": "There is no silicon channel, gate metal or fixed charge, and the layer was put at the interface by hand. The potentials have no explicit long-range electrostatics. PET-MAD's energies favour large dipoles more than r²SCAN's do, so it probably exaggerates differences between layers. The slab's free faces can set its gap. The melt's height is fixed by an assumed volume for each oxide, which the added thickness mostly repeats.", "note": "This is one small glass. Its step scatters from glass to glass by 0.6 to 1.2 V, depending on the layer, so only the mean of many is a prediction. A state's shares are as the DFT code divides it among the atoms, and another division would give other shares.", "zero_of_the_shifts": "The blank only adds HfO₂ to HfO₂, which should shift nothing, yet its vacuum step lies 0.26 ± 0.05 V from that of the stack with no layer, for an unknown cause. So the zero of these shifts is unsure by about that much, and those from the blank were mostly more negative than the measured ones.", "threshold_shift_of_all_cells_V": {"mean": -0.656, "standard_error": 0.065, "cells": 125, "mean_from_the_stack_with_no_layer": -0.385}, "r2SCAN": {"vacuum_step_hafnia_less_silica_eV": -1.043, "slab_gap_eV": 3.3, "highest_filled_state_shares": {"O": 0.96, "Si": 0.0, "Hf": 0.03, "Zr": 0.01, "Po": 0.0}, "lowest_empty_state_shares": {"O": 0.48, "Si": 0.02, "Hf": 0.01, "Zr": 0.02, "Po": 0.47}, "threshold_shift_V": 0.075, "largest_force_left_eV_per_angstrom": 0.234, "dopants": {"Po": {"effective_coordination_number": 3.48, "oxygen_bond_angstrom": 2.08, "share_of_its_oxygens_on_Si": 0.36, "share_of_its_oxygens_on_Hf": 0.36}, "Zr": {"effective_coordination_number": 4.99, "oxygen_bond_angstrom": 2.058, "share_of_its_oxygens_on_Si": 0.2, "share_of_its_oxygens_on_Hf": 0.7}}, "Si_O_Si_bridges": 39, "oxygens_on_one_Si": 18, "O_O_bonds": 0}, "structure_from_the_learned_potentials": {"cell_angstrom": [10.5, 10.5, 30.0], "elements": "O O O Si O O Si O O Si Si Si O O Si Si O Si O Si O Si Si Si O O Si O Si O O O Si Si O O Si O O Si O O Si O O O O O O O O O O Si O Si Si O O Si O O O O O O O O Si O O O O Hf Hf O O O O O O O O Hf Hf O O Hf O O O Hf O O O O Hf Hf O O O O Hf O Hf O O O Hf O Hf Hf O O O O O Hf Hf Hf O O O Hf Hf O O Hf O Hf O O O Hf O Hf O O O O Hf O Hf O O O O Zr Po O Zr O O Po O Po O O O Zr O O O Zr O Po O O", "tags": "011011110011110001000010000011011101011110111101000011001110011110001010212112212221211212111111112222111222212212111221122122111222221121122211111111111111111111111111", "positions_angstrom": [[9.99, 1.163, 5.623], [7.042, 1.526, 10.89], [6.669, 9.446, 13.796], [6.334, 0.602, 7.413], [10.072, 8.282, 9.635], [5.745, 5.72, 17.237], [6.323, 7.178, 17.524], [9.53, 8.1, 12.504], [8.33, 4.993, 8.115], [7.31, 4.896, 9.379], [0.196, 1.679, 9.494], [4.384, 8.879, 10.022], [8.095, 9.529, 10.927], [0.226, 2.861, 10.601], [10.016, 8.405, 8.003], [2.273, 7.023, 7.233], [2.165, 5.665, 6.335], [6.024, 6.8, 11.535], [5.89, 4.426, 8.699], [10.462, 2.546, 6.412], [2.137, 4.033, 8.404], [7.879, 7.685, 6.189], [4.136, 4.396, 11.814], [8.198, 4.75, 6.498], [9.816, 9.944, 7.502], [5.176, 10.099, 6.861], [4.969, 8.501, 7.083], [7.59, 0.715, 6.394], [7.842, 2.691, 14.734], [6.776, 6.196, 10.224], [8.616, 7.689, 7.627], [5.339, 3.388, 11.437], [10.004, 4.315, 10.853], [9.589, 8.9, 11.062], [2.608, 6.528, 8.758], [8.413, 4.219, 10.417], [9.007, 10.452, 6.177], [3.43, 3.941, 13.204], [2.985, 4.651, 10.709], [7.835, 0.404, 10.096], [0.286, 9.943, 11.459], [3.49, 7.952, 6.638], [2.31, 8.235, 17.155], [6.99, 6.887, 12.793], [9.329, 0.876, 9.754], [2.577, 0.185, 12.171], [8.546, 9.016, 5.426], [2.535, 7.891, 18.729], [6.987, 0.029, 8.778], [0.841, 7.789, 7.282], [8.214, 6.169, 5.656], [1.482, 3.083, 6.051], [5.294, 8.23, 11.189], [6.21, 2.167, 12.113], [6.249, 7.796, 6.345], [5.566, 3.624, 7.3], [2.033, 5.188, 9.522], [7.283, 2.667, 13.204], [1.606, 0.842, 9.642], [2.477, 4.132, 6.819], [10.492, 2.224, 7.995], [9.218, 3.513, 14.75], [4.223, 0.042, 10.048], [2.726, 8.779, 10.302], [6.29, 8.35, 16.408], [5.664, 2.043, 7.613], [4.088, 3.887, 6.672], [4.992, 8.235, 8.671], [2.619, 10.432, 10.528], [6.736, 4.058, 6.252], [0.479, 5.344, 9.993], [9.41, 3.754, 6.068], [3.604, 0.487, 22.56], [8.1, 2.087, 18.987], [2.191, 5.744, 23.045], [10.248, 6.766, 19.065], [1.999, 9.298, 21.04], [8.812, 2.245, 24.525], [8.814, 9.241, 24.526], [10.046, 8.842, 20.472], [1.076, 0.494, 22.76], [6.327, 3.996, 22.76], [0.754, 9.245, 24.572], [6.298, 4.212, 20.441], [10.108, 0.494, 24.152], [4.749, 3.491, 19.373], [8.171, 1.126, 15.201], [2.192, 9.244, 23.046], [7.345, 3.998, 18.771], [8.813, 5.746, 24.528], [4.304, 0.344, 18.522], [0.219, 0.199, 20.688], [9.489, 2.526, 17.55], [3.25, 1.228, 14.662], [7.394, 5.951, 20.902], [9.628, 1.636, 20.156], [1.278, 7.507, 20.16], [5.719, 3.623, 17.323], [8.855, 7.488, 22.568], [3.562, 9.242, 24.518], [8.856, 0.489, 22.569], [0.754, 2.245, 24.573], [3.285, 1.088, 16.773], [5.67, 8.036, 18.774], [9.679, 7.075, 16.905], [6.328, 0.496, 22.76], [3.603, 3.991, 22.562], [1.075, 3.994, 22.757], [4.856, 7.494, 24.147], [1.45, 6.534, 13.967], [7.444, 9.245, 23.053], [2.19, 2.245, 23.045], [4.551, 9.36, 20.811], [6.002, 2.244, 24.574], [2.022, 5.818, 20.932], [7.933, 7.112, 18.07], [1.818, 4.009, 18.758], [4.855, 0.493, 24.146], [10.108, 3.993, 24.151], [8.064, 8.089, 13.947], [2.612, 2.227, 20.951], [1.077, 7.493, 22.759], [6.329, 7.496, 22.762], [3.069, 4.122, 20.262], [4.856, 3.994, 24.146], [6.002, 5.744, 24.574], [8.921, 6.508, 15.001], [6.066, 10.164, 17.623], [8.17, 10.454, 17.983], [7.442, 2.245, 23.052], [3.561, 2.242, 24.516], [3.562, 5.745, 24.517], [0.755, 5.743, 24.572], [10.108, 7.493, 24.151], [0.535, 0.498, 14.216], [5.35, 7.659, 20.77], [3.605, 7.49, 22.561], [1.554, 0.426, 19.285], [3.573, 8.554, 13.858], [8.853, 3.992, 22.569], [7.443, 5.745, 23.054], [6.002, 9.246, 24.573], [3.318, 0.321, 20.278], [2.968, 6.926, 16.402], [1.407, 1.652, 16.738], [4.767, 5.873, 12.055], [6.731, 3.358, 15.668], [8.531, 7.476, 20.131], [3.373, 6.58, 14.456], [10.157, 4.71, 12.399], [10.303, 5.114, 14.361], [5.228, 0.324, 15.966], [6.407, 1.697, 17.93], [1.989, 2.388, 13.627], [9.03, 8.908, 15.652], [1.225, 9.4, 13.233], [2.926, 9.565, 16.567], [4.745, 5.68, 20.634], [3.958, 2.958, 16.826], [0.751, 3.461, 17.206], [0.704, 8.311, 16.905], [1.383, 3.75, 15.039], [0.093, 5.357, 16.541], [4.922, 10.193, 14.079], [7.122, 2.418, 20.876], [9.594, 0.303, 16.398], [5.197, 1.113, 12.754], [7.232, 8.782, 20.858]]}, "structure_after_r2SCAN": {"cell_angstrom": [10.5, 10.5, 30.0], "elements": "O O O Si O O Si O O Si Si Si O O Si Si O Si O Si O Si Si Si O O Si O Si O O O Si Si O O Si O O Si O O Si O O O O O O O O O O Si O Si Si O O Si O O O O O O O O Si O O O O Hf Hf O O O O O O O O Hf Hf O O Hf O O O Hf O O O O Hf Hf O O O O Hf O Hf O O O Hf O Hf Hf O O O O O Hf Hf Hf O O O Hf Hf O O Hf O Hf O O O Hf O Hf O O O O Hf O Hf O O O O Zr Po O Zr O O Po O Po O O O Zr O O O Zr O Po O O", "tags": "011011110011110001000010000011011101011110111101000011001110011110001010212112212221211212111111112222111222212212111221122122111222221121122211111111111111111111111111", "positions_angstrom": [[9.99, 1.163, 5.623], [7.027, 1.533, 10.848], [6.527, 9.663, 13.619], [6.334, 0.602, 7.413], [10.055, 8.278, 9.642], [5.934, 6.011, 17.134], [6.62, 7.443, 17.292], [9.487, 8.189, 12.578], [8.33, 4.993, 8.115], [7.31, 4.896, 9.379], [0.199, 1.681, 9.494], [4.38, 8.902, 10.012], [8.087, 9.532, 10.909], [0.24, 2.876, 10.594], [10.016, 8.405, 8.003], [2.273, 7.023, 7.233], [2.165, 5.665, 6.335], [6.071, 6.874, 11.513], [5.89, 4.426, 8.699], [10.462, 2.546, 6.412], [2.137, 4.033, 8.404], [7.879, 7.685, 6.189], [4.164, 4.464, 11.718], [8.198, 4.75, 6.498], [9.816, 9.944, 7.502], [5.176, 10.099, 6.861], [4.969, 8.501, 7.083], [7.59, 0.715, 6.394], [7.823, 2.919, 14.56], [6.835, 6.22, 10.228], [8.616, 7.689, 7.627], [5.355, 3.482, 11.259], [9.999, 4.332, 10.786], [9.564, 8.88, 11.084], [2.608, 6.528, 8.758], [8.406, 4.19, 10.398], [9.007, 10.452, 6.177], [3.519, 3.99, 13.126], [2.923, 4.704, 10.716], [7.837, 0.407, 10.087], [0.289, 9.92, 11.437], [3.49, 7.952, 6.638], [2.57, 8.461, 16.864], [6.97, 7.007, 12.819], [9.33, 0.891, 9.762], [2.536, 0.204, 12.194], [8.546, 9.016, 5.426], [2.828, 8.253, 18.454], [6.987, 0.029, 8.778], [0.841, 7.789, 7.282], [8.214, 6.169, 5.656], [1.482, 3.083, 6.051], [5.335, 8.288, 11.153], [6.166, 2.252, 11.995], [6.249, 7.796, 6.345], [5.566, 3.624, 7.3], [2.002, 5.203, 9.494], [7.234, 2.813, 13.057], [1.598, 0.834, 9.654], [2.477, 4.132, 6.819], [10.492, 2.224, 7.995], [9.21, 3.724, 14.558], [4.201, 0.057, 10.05], [2.731, 8.773, 10.316], [6.713, 8.417, 15.987], [5.664, 2.043, 7.613], [4.088, 3.887, 6.672], [4.992, 8.235, 8.671], [2.606, 10.425, 10.559], [6.736, 4.058, 6.252], [0.429, 5.35, 9.875], [9.41, 3.754, 6.068], [3.896, 0.926, 22.281], [8.322, 2.425, 18.745], [2.484, 6.182, 22.766], [10.561, 7.216, 18.858], [2.376, 9.762, 20.736], [9.105, 2.684, 24.246], [9.106, 9.68, 24.247], [10.419, 9.354, 20.196], [1.369, 0.933, 22.481], [6.62, 4.434, 22.481], [1.047, 9.684, 24.293], [6.565, 4.624, 20.189], [10.4, 0.932, 23.873], [4.977, 3.785, 19.237], [8.15, 1.384, 15.105], [2.485, 9.682, 22.766], [7.534, 4.32, 18.504], [9.106, 6.184, 24.248], [4.619, 0.6, 18.286], [0.684, 0.701, 20.318], [9.626, 2.91, 17.276], [3.216, 1.427, 14.588], [7.656, 6.383, 20.627], [9.976, 2.015, 19.781], [1.605, 7.96, 19.916], [5.814, 3.901, 17.15], [9.148, 7.927, 22.288], [3.855, 9.68, 24.239], [9.148, 0.928, 22.29], [1.046, 2.683, 24.294], [3.328, 1.291, 16.717], [5.924, 8.469, 18.388], [9.906, 7.371, 16.728], [6.621, 0.935, 22.48], [3.895, 4.43, 22.283], [1.367, 4.432, 22.478], [5.148, 7.932, 23.868], [1.431, 6.732, 13.805], [7.736, 9.684, 22.774], [2.483, 2.684, 22.766], [4.936, 9.768, 20.593], [6.294, 2.683, 24.294], [2.305, 6.248, 20.657], [8.187, 7.422, 17.931], [2.032, 4.353, 18.531], [5.148, 0.932, 23.866], [10.4, 4.432, 23.872], [7.848, 8.307, 14.08], [2.758, 2.602, 20.687], [1.37, 7.932, 22.48], [6.621, 7.934, 22.483], [3.281, 4.512, 20.013], [5.148, 4.432, 23.867], [6.295, 6.182, 24.295], [8.958, 6.723, 14.987], [6.317, 10.531, 17.327], [8.391, 10.772, 17.767], [7.735, 2.684, 22.773], [3.853, 2.681, 24.236], [3.855, 6.184, 24.238], [1.048, 6.181, 24.292], [10.4, 7.932, 23.872], [0.437, 0.779, 14.041], [5.69, 8.053, 20.442], [3.897, 7.928, 22.281], [2.056, 0.826, 18.858], [3.534, 8.603, 13.638], [9.145, 4.431, 22.29], [7.735, 6.183, 22.775], [6.295, 9.685, 24.294], [3.737, 0.734, 20.059], [3.161, 7.096, 16.177], [1.452, 1.901, 16.495], [4.79, 5.938, 11.961], [6.724, 3.671, 15.445], [8.898, 7.918, 19.969], [3.366, 6.683, 14.227], [10.213, 4.82, 12.29], [10.271, 5.352, 14.214], [5.356, 0.584, 15.737], [6.609, 2.025, 17.713], [1.997, 2.562, 13.521], [9.306, 9.239, 15.343], [1.059, 9.51, 13.273], [3.215, 9.76, 16.205], [5.025, 6.104, 20.297], [4.04, 3.142, 16.737], [0.928, 3.758, 17.006], [0.97, 8.575, 16.597], [1.415, 3.994, 14.841], [0.265, 5.642, 16.372], [4.746, 10.362, 13.944], [7.428, 2.823, 20.623], [9.75, 0.665, 16.123], [5.066, 1.292, 12.628], [7.541, 9.202, 20.533]]}, "run_times": ["melt and quench of 2 cells with the learned potential PET-MAD, 64 runs (168 atoms): 2,238 to 5,325 s each on 4 vCPUs (AMD EPYC, Intel Xeon).", "r²SCAN relaxation, 127 runs (168 atoms): 553 to 5,381 s each on 16 vCPUs (AMD EPYC, Intel Xeon).", "HSE06 single point, 4 runs (168 atoms): 785 to 1,457 s each on 16 vCPUs (AMD EPYC, Intel Xeon)."]}